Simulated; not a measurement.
{"formula": "Ba2SrAg", "space_group": "P4mm", "property": "Bader charges", "method": {"name": "r²SCAN, with Bader's analysis of the density", "program": "our DFT code", "known_error": "In our tests on over 100 crystals, our DFT code's and VASP's mean charges of an element differed by 0.01 e in the median, and by about 0.3 e at most, in perchlorates, where our DFT code's match a calculation with all the electrons."}, "notes": ["Sites are numbered by element in the order of the structure's list, and are given only where an element's atoms differ by 0.05 e or more.", "A Bader charge is not an oxidation state: in a salt it's usually smaller, and in an alloy it also counts how the atoms share the space.", "Our own script averages the atoms' charges, and gives any maximum of the density on a bond between two like atoms of a non-metal or metalloid to those atoms.", "Electrons between the atoms, as in an electride, count as an atom's unless the density has a maximum there."], "values": {"mean_charges_e": {"Ba": 0.44, "Sr": 0.72, "Ag": -1.6}, "charges_of_unlike_sites_e": {"Ba1": 0.77, "Ba2": 0.1}, "mean_basin_volumes_Å3": {"Ba": 50.6, "Sr": 37.6, "Ag": 46.5}}, "structure": {"cell": {"a": 4.106, "c": 10.989}, "sites": [["Ba", "1a", 0, 0, 0], ["Ba", "1b", 0.5, 0.5, 0.338], ["Sr", "1a", 0, 0, 0.655], ["Ag", "1b", 0.5, 0.5, 0.816]], "relaxed_in": "r²SCAN", "starting_structure": "a calculated one from the Alexandria database"}, "ground_state": {"method": "r²SCAN", "program": "our DFT code", "energy_above_hull_meV_per_atom": 48, "magnetic_order": "none"}, "notes_on_the_results": {"notes": ["The remaining notes are on the crystal's structure and ground state.", "Another structure of this formula, one from Alexandria in space group Pnma, lies 33 meV per atom below the crystal."]}, "run_times": {"this_property": ["Our DFT code, r²SCAN single point with Bader charges (4 atoms, 1,152 k-points): 40 s on 4 vCPUs (Intel Xeon)."]}}